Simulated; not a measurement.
{"material": "amorphous SiO₂/largely crystalline HfO₂ with an oxide layer of 50% Gd and 50% Zr", "family": "dipole layers between amorphous silica and largely crystalline hafnia", "design": {"dopant": "Gd", "codopant": "Zr", "share": 50}, "added_cations_1e14_per_cm2": {"Gd": 3.63, "Zr": 3.63}, "method": "Learned potentials made this structure. NEP89 quenched the two films, and PET-MAD relaxed them, and then, with every mass set to 25 u, melted the middle of the stack at 5000 K, held it at 3200 K for 4.5 ps, cooled it to 1400 K in 9 ps and then to 100 K, and relaxed it. r²SCAN in VASP at 420 eV (PAW, Γ point, dipole correction) then relaxed it for up to 12 steps, towards 0.12 eV/Å. Atoms tagged 0 stayed where the potentials put them, and those tagged 2 moved as one body. A threshold shift is the vacuum step of a blank, which is the same stack with a layer of HfO₂, less this stack's. The learned potential is poor for open 4f shells, so it melted Y in place of Gd, and only the DFT relaxation tells the two apart. There Gd is trivalent, with its 4f electrons held in the core, so their levels are left out of the gap. Our DFT code has no PAW file of Eu, Gd or Yb with 4f in the core, so VASP calculated these cells. The undoped ones are our DFT code's.", "check_against_measurements": "This method missed its check: for six elements, differences between mean shifts were 0.32 V off, where 0.25 was allowed and predicting no change gives 0.44. That supports a large change's direction, and not its size. The other quantities are unchecked. Measured with Gd alone, in other stacks: about −0.35 V from a cap of unknown dose, though +0.11 V without the gate's silicon overlayer (Caraveo-Frescas et al., Applied Physics Letters, 2012). No measured shift was compared for Zr.", "limits": "There is no silicon channel, gate metal or fixed charge, and the layer was put at the interface by hand. The potentials have no explicit long-range electrostatics. PET-MAD's energies favour large dipoles more than r²SCAN's do, so it probably exaggerates differences between layers. The slab's free faces can set its gap. The melt's height is fixed by an assumed volume for each oxide, which the added thickness mostly repeats.", "note": "This is one small glass. Its step scatters from glass to glass by 0.6 to 1.2 V, depending on the layer, so only the mean of many is a prediction. A state's shares are of its weight inside VASP's PAW spheres, and another division would give other shares.", "zero_of_the_shifts": "The blank only adds HfO₂ to HfO₂, which should shift nothing, yet its vacuum step lies 0.26 ± 0.05 V from that of the stack with no layer, for an unknown cause. So the zero of these shifts is unsure by about that much, and those from the blank were mostly more negative than the measured ones. This layer's mean shift is negative from the blank and positive from the stack with no layer, so the calculation doesn't show which way it moves a threshold.", "threshold_shift_of_all_cells_V": {"mean": -0.202, "standard_error": 0.063, "cells": 128, "mean_from_the_stack_with_no_layer": 0.063}, "r2SCAN": {"vacuum_step_hafnia_less_silica_eV": -1.519, "slab_gap_eV": 4.089, "highest_filled_state_shares": {"O": 0.95, "Si": 0.0, "Hf": 0.01, "Zr": 0.01, "Gd": 0.04}, "lowest_empty_state_shares": {"O": 0.13, "Si": 0.0, "Hf": 0.86, "Zr": 0.01, "Gd": 0.0}, "threshold_shift_V": 0.15, "largest_force_left_eV_per_angstrom": 0.169, "dopants": {"Gd": {"effective_coordination_number": 5.14, "oxygen_bond_angstrom": 2.281, "share_of_its_oxygens_on_Si": 0.44, "share_of_its_oxygens_on_Hf": 0.33}, "Zr": {"effective_coordination_number": 5.07, "oxygen_bond_angstrom": 2.055, "share_of_its_oxygens_on_Si": 0.2, "share_of_its_oxygens_on_Hf": 0.6}}, "Si_O_Si_bridges": 43, "oxygens_on_one_Si": 10, "O_O_bonds": 0}, "structure_from_the_learned_potentials": {"cell_angstrom": [10.5, 10.5, 29.0], "elements": "O O Si O O O O Si Si O O Si O O O Si O O Si Si Si O O Si O O O Si O O Si Si O O O O O Si Si O O O Si Si O O Si O O Si O O O O O O O O O Si O Si Si O O O O Si Si O O Si Hf O O O Hf Hf O O O Hf O Hf O Hf Hf O O Hf Hf O O O O Hf O O O O Hf Hf O Hf Hf O O O O O O O O O Hf Hf Hf Hf O O O O O Hf O O Hf O O O O Hf O O O Hf Hf O O O Hf O O O O Zr O Zr Gd O O Zr Gd O Zr O Gd O O Gd O O O O O O", "tags": "1000101110101100011011011111001100111011010100010001010111100101000010001122121211112122222221222112121221121122111212221221111111121222112212211111111111111111111111", "positions_angstrom": [[1.79, 8.217, 11.418], [0.514, 7.755, 8.171], [7.578, 5.099, 6.21], [5.448, 2.96, 7.564], [0.08, 10.11, 10.796], [6.96, 9.418, 5.992], [9.738, 8.234, 12.265], [8.957, 5.389, 10.968], [2.637, 0.574, 9.639], [1.35, 4.02, 5.625], [3.53, 4.438, 15.832], [0.034, 3.964, 6.61], [1.295, 1.529, 9.742], [4.207, 8.883, 12.773], [3.249, 5.728, 5.856], [6.077, 6.374, 8.463], [7.47, 6.648, 5.636], [9.707, 6.094, 9.711], [10.3, 1.061, 10.179], [3.808, 7.034, 6.62], [7.972, 2.614, 11.364], [8.015, 4.052, 10.622], [5.039, 7.69, 5.791], [6.1, 4.004, 13.486], [0.924, 9.841, 13.358], [9.501, 1.971, 11.274], [7.1, 1.464, 10.624], [4.891, 5.18, 10.771], [6.71, 7.757, 7.896], [0.316, 5.029, 7.801], [6.775, 10.498, 9.967], [0.552, 9.132, 11.948], [4.504, 6.445, 7.994], [2.979, 3.756, 7.697], [7.275, 2.885, 12.909], [3.085, 0.24, 11.174], [7.959, 6.61, 11.4], [4.164, 3.02, 8.521], [8.171, 8.151, 11.79], [3.51, 6.519, 17.603], [4.05, 3.232, 5.373], [1.787, 6.062, 9.825], [5.555, 2.891, 5.958], [3.447, 3.123, 14.899], [9.461, 0.794, 8.804], [3.743, 1.508, 8.929], [9.966, 0.881, 7.274], [7.778, 9.321, 10.679], [0.534, 10.145, 6.962], [2.902, 4.169, 6.105], [2.411, 9.718, 8.701], [6.04, 6.008, 9.998], [6.595, 4.036, 5.445], [5.436, 4.612, 12.169], [0.008, 2.388, 6.998], [5.349, 9.936, 10.483], [7.426, 8.185, 13.263], [3.858, 6.367, 11.136], [5.334, 9.949, 15.086], [0.559, 6.25, 8.812], [9.084, 4.483, 6.044], [4.496, 10.23, 11.856], [1.488, 8.949, 7.615], [4.412, 3.925, 9.861], [8.576, 0.774, 6.464], [6.12, 1.372, 5.782], [6.996, 5.216, 7.745], [7.029, 0.372, 6.718], [2.281, 6.65, 11.25], [2.605, 8.134, 6.729], [6.599, 0.377, 8.343], [6.583, 7.89, 6.272], [1.478, 2.115, 17.672], [3.103, 8.935, 19.988], [6.571, 5.489, 23.619], [1.652, 0.241, 21.813], [6.413, 1.166, 14.545], [2.763, 8.988, 22.095], [8.452, 5.563, 19.983], [9.429, 3.739, 21.615], [5.048, 2.939, 14.259], [3.978, 0.076, 16.455], [0.047, 1.992, 19.073], [9.426, 3.824, 19.508], [4.129, 1.991, 23.583], [0.963, 9.241, 17.195], [0.177, 0.237, 23.2], [4.182, 0.241, 21.619], [9.378, 1.99, 23.574], [2.766, 1.99, 22.104], [8.013, 5.488, 22.091], [9.376, 5.493, 23.57], [6.573, 8.984, 23.62], [10.486, 9.399, 18.994], [1.32, 1.989, 23.627], [5.428, 0.235, 23.204], [4.18, 3.738, 21.62], [2.593, 9.157, 15.937], [0.608, 3.653, 16.633], [6.899, 3.736, 21.812], [4.018, 7.22, 19.415], [5.426, 7.236, 23.198], [0.249, 5.245, 18.914], [5.427, 3.737, 23.205], [8.015, 1.988, 22.097], [8.404, 3.596, 17.809], [2.534, 0.294, 18.007], [1.65, 3.739, 21.814], [7.738, 0.249, 17.974], [5.592, 4.019, 18.069], [9.427, 7.237, 21.608], [6.899, 0.237, 21.81], [2.64, 3.702, 18.158], [3.328, 5.445, 20.032], [6.768, 2.248, 17.841], [0.174, 3.738, 23.203], [6.958, 8.692, 18.077], [2.763, 5.49, 22.097], [1.319, 5.491, 23.621], [9.431, 0.242, 21.612], [6.499, 5.096, 14.577], [4.177, 7.236, 21.613], [6.572, 1.985, 23.624], [3.954, 0.278, 19.558], [8.1, 2.092, 19.957], [7.481, 2.468, 15.777], [9.145, 0.316, 19.454], [9.308, 5.294, 15.054], [5.384, 0.687, 12.802], [2.433, 3.249, 13.699], [0.306, 0.72, 16.572], [0.174, 7.238, 23.195], [8.056, 8.992, 19.9], [1.646, 7.239, 21.803], [4.129, 8.986, 23.57], [8.013, 8.987, 22.089], [4.144, 3.592, 19.44], [6.638, 7.79, 16.083], [6.897, 7.238, 21.802], [1.321, 8.985, 23.62], [9.767, 7.106, 19.274], [9.378, 8.989, 23.565], [4.128, 5.491, 23.575], [5.318, 1.764, 19.267], [8.62, 7.466, 17.702], [9.165, 3.541, 15.864], [1.354, 6.182, 15.38], [10.11, 0.403, 14.662], [0.739, 4.56, 13.743], [2.889, 1.967, 20.006], [9.934, 4.897, 12.111], [1.751, 5.484, 17.21], [5.236, 5.668, 16.415], [1.863, 6.113, 12.698], [5.613, 8.225, 14.161], [2.995, 1.812, 15.848], [2.333, 7.746, 14.217], [0.928, 7.34, 17.923], [10.215, 8.88, 15.648], [8.707, 7.328, 15.36], [4.28, 6.972, 14.765], [10.072, 2.408, 14.429], [4.995, 9.704, 18.081], [5.884, 7.24, 18.886], [8.176, 0.2, 14.395], [5.503, 1.416, 16.49]]}, "structure_after_r2SCAN": {"cell_angstrom": [10.5, 10.5, 29.0], "elements": "O O Si O O O O Si Si O O Si O O O Si O O Si Si Si O O Si O O O Si O O Si Si O O O O O Si Si O O O Si Si O O Si O O Si O O O O O O O O O Si O Si Si O O O O Si Si O O Si Hf O O O Hf Hf O O O Hf O Hf O Hf Hf O O Hf Hf O O O O Hf O O O O Hf Hf O Hf Hf O O O O O O O O O Hf Hf Hf Hf O O O O O Hf O O Hf O O O O Hf O O O Hf Hf O O O Hf O O O O Zr O Zr Gd O O Zr Gd O Zr O Gd O O Gd O O O O O O", "tags": "1000101110101100011011011111001100111011010100010001010111100101000010001122121211112122222221222112121221121122111212221221111111121222112212211111111111111111111111", "positions_angstrom": [[1.825, 8.16, 11.343], [0.514, 7.755, 8.171], [7.578, 5.099, 6.21], [5.448, 2.96, 7.564], [0.106, 10.045, 10.696], [6.96, 9.418, 5.992], [9.775, 8.178, 12.189], [8.975, 5.304, 10.925], [2.645, 0.569, 9.628], [1.35, 4.02, 5.625], [3.558, 4.369, 15.702], [0.034, 3.964, 6.61], [1.308, 1.526, 9.735], [4.229, 8.844, 12.699], [3.249, 5.728, 5.856], [6.077, 6.374, 8.463], [7.47, 6.648, 5.636], [9.732, 6.096, 9.726], [10.327, 1.027, 10.159], [3.808, 7.034, 6.62], [8.019, 2.562, 11.313], [8.044, 3.978, 10.513], [5.039, 7.69, 5.791], [6.184, 3.953, 13.434], [0.976, 9.81, 13.236], [9.542, 1.912, 11.271], [7.152, 1.382, 10.624], [4.935, 5.156, 10.761], [6.71, 7.757, 7.896], [0.316, 5.029, 7.801], [6.798, 10.442, 9.939], [0.586, 9.077, 11.849], [4.504, 6.445, 7.994], [2.979, 3.756, 7.697], [7.344, 2.85, 12.844], [3.097, 0.215, 11.151], [7.993, 6.515, 11.402], [4.164, 3.02, 8.521], [8.203, 8.078, 11.716], [3.526, 6.459, 17.452], [4.05, 3.232, 5.373], [1.844, 6.033, 9.737], [5.555, 2.891, 5.958], [3.534, 3.044, 14.778], [9.461, 0.794, 8.804], [3.743, 1.508, 8.929], [9.966, 0.881, 7.274], [7.802, 9.235, 10.602], [0.534, 10.145, 6.962], [2.902, 4.169, 6.105], [2.411, 9.718, 8.701], [6.07, 6.008, 9.994], [6.595, 4.036, 5.445], [5.489, 4.58, 12.145], [0.008, 2.388, 6.998], [5.367, 9.882, 10.438], [7.45, 8.146, 13.168], [3.899, 6.339, 11.113], [5.377, 9.869, 14.945], [0.559, 6.25, 8.812], [9.084, 4.483, 6.044], [4.513, 10.196, 11.802], [1.488, 8.949, 7.615], [4.435, 3.912, 9.856], [8.576, 0.774, 6.464], [6.12, 1.372, 5.782], [6.996, 5.216, 7.745], [7.029, 0.372, 6.718], [2.321, 6.598, 11.168], [2.605, 8.134, 6.729], [6.599, 0.377, 8.343], [6.583, 7.89, 6.272], [1.537, 2.019, 17.501], [3.169, 8.834, 19.798], [6.653, 5.38, 23.408], [1.734, 0.132, 21.602], [6.459, 1.07, 14.44], [2.845, 8.878, 21.884], [8.511, 5.456, 19.79], [9.511, 3.63, 21.403], [5.151, 2.886, 14.212], [4.039, -0.014, 16.305], [0.088, 1.897, 18.884], [9.486, 3.726, 19.313], [4.211, 1.882, 23.372], [1.046, 9.146, 17.058], [0.259, 0.128, 22.989], [4.264, 0.132, 21.408], [9.46, 1.881, 23.363], [2.848, 1.881, 21.892], [8.095, 5.379, 21.88], [9.458, 5.384, 23.359], [6.655, 8.874, 23.408], [10.541, 9.319, 18.826], [1.402, 1.88, 23.416], [5.51, 0.126, 22.993], [4.262, 3.628, 21.408], [2.672, 9.061, 15.827], [0.668, 3.539, 16.458], [6.98, 3.627, 21.601], [4.084, 7.125, 19.234], [5.508, 7.126, 22.986], [0.285, 5.142, 18.716], [5.509, 3.627, 22.994], [8.097, 1.878, 21.886], [8.442, 3.504, 17.65], [2.597, 0.208, 17.846], [1.731, 3.629, 21.602], [7.801, 0.138, 17.795], [5.643, 3.903, 17.922], [9.509, 7.128, 21.397], [6.981, 0.128, 21.598], [2.682, 3.595, 18.004], [3.401, 5.342, 19.836], [6.819, 2.151, 17.694], [0.256, 3.629, 22.991], [7.012, 8.595, 17.889], [2.845, 5.381, 21.886], [1.401, 5.382, 23.41], [9.513, 0.133, 21.401], [6.613, 5.055, 14.507], [4.259, 7.127, 21.402], [6.654, 1.876, 23.412], [4.013, 0.176, 19.372], [8.156, 1.984, 19.764], [7.53, 2.36, 15.65], [9.204, 0.22, 19.258], [9.357, 5.184, 14.919], [5.396, 0.677, 12.724], [2.571, 3.128, 13.53], [0.369, 0.608, 16.444], [0.256, 7.129, 22.983], [8.117, 8.881, 19.709], [1.728, 7.13, 21.591], [4.211, 8.877, 23.358], [8.095, 8.878, 21.878], [4.191, 3.478, 19.262], [6.681, 7.741, 15.941], [6.979, 7.128, 21.591], [1.403, 8.876, 23.408], [9.812, 7.01, 19.088], [9.46, 8.88, 23.354], [4.21, 5.382, 23.364], [5.366, 1.658, 19.098], [8.681, 7.391, 17.517], [9.202, 3.439, 15.714], [1.355, 6.092, 15.26], [10.153, 0.302, 14.539], [0.824, 4.403, 13.642], [2.952, 1.857, 19.824], [9.94, 4.747, 12.039], [1.792, 5.38, 17.064], [5.311, 5.621, 16.336], [1.847, 6.022, 12.573], [5.63, 8.126, 14.048], [3.074, 1.727, 15.717], [2.332, 7.679, 14.102], [0.977, 7.256, 17.791], [10.348, 8.768, 15.486], [8.778, 7.242, 15.163], [4.305, 6.863, 14.63], [10.123, 2.293, 14.298], [5.058, 9.597, 17.922], [5.934, 7.115, 18.651], [8.218, 0.093, 14.279], [5.566, 1.308, 16.368]]}, "run_times": ["melt and quench of 2 cells with the learned potential PET-MAD, 64 runs (166 atoms): 2,068 to 4,930 s each on 4 vCPUs (AMD EPYC, Intel Xeon).", "r²SCAN relaxation in VASP, 128 runs (166 atoms): 1,004 to 11,550 s each on 16 vCPUs (AMD EPYC, Intel Xeon).", "HSE06 single point in VASP, 4 runs (166 atoms): 1,607 to 2,056 s each on 16 vCPUs (AMD EPYC, Intel Xeon)."]}